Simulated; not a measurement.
{"formula": "LiN3", "space_group": "C2/m", "property": "the elastic constants, and the bulk, shear and Young's moduli", "method": {"name": "small strains, starting from the crystal as relaxed in vdW-DF3-opt2", "program": "VASP 6.6.1", "run_in": "vdW-DF3-opt2", "as_run": ["VASP strained the relaxed crystal, in vdW-DF3-opt2."], "by_quantity": ["bulk modulus: vdW-DF3-opt2, Hill's mean"], "in_general": "The cell is strained slightly along each independent direction, its atoms are relaxed, and the elastic constants are read from the stresses, in the ground state's own method and magnetic order. The moduli are Hill's means for a dense polycrystal at 0 K. They say how a perfect crystal gives at first, and nothing of when it yields or breaks. Our DFT code, VASP or ABINIT gives the forces and stresses, and our own scripts fit the constants to them. Outside our DFT code they also relax the atoms, and they correct VASP's stress for its cutoff."}, "notes": ["VASP strained the relaxed crystal, in vdW-DF3-opt2."], "caution": "Some of these results are doubtful; see the notes after them.", "values": {"bulk_modulus_in_GPa": 40, "shear_modulus_in_GPa": 18, "Young's_modulus_in_GPa": 46}, "structure": {"cell": {"a": 5.502, "b": 3.274, "c": 4.834, "beta": 104.31}, "sites": [["Li", "2a", 0, 0, 0], ["N", "2d", 0, 0.5, 0.5], ["N", "4i", 0.3829, 0, 0.26]], "relaxed_in": "vdW-DF3-opt2", "starting_structure": "a calculated one from the Materials Project"}, "notes_on_the_results": {"notes": ["Elastic constants in GPa (atoms relaxed under strains of about 1%, x along a and y in the plane of a and b): C₁₁ = 73.8, C₁₂ = 21.3, C₁₃ = 16.6, C₂₂ = 60.3, C₂₃ = 22.3, C₃₃ = 148, C₄₄ = 3.8, C₅₅ = 26.1, C₆₆ = 22.7, C₁₅ = 11.2, C₂₅ = 2.2, C₃₅ = 29.1, C₄₆ = −4.1.", "A polycrystal, by Hill's mean: bulk modulus 40.2 GPa, shear modulus 17.6 GPa, Young's modulus 46.1 GPa, Poisson's ratio 0.31. The crystal is so anisotropic that the mean is only a rough guide, since Reuss's and Voigt's bounds put the shear modulus between 9.9 and 25.3 GPa."]}, "run_times": {"this_calculation": ["The learned potential PET-OMat, finite-difference Hessian to precondition DFT's relaxation, 9 runs (4 atoms): 9 to 13 s each on 4 vCPUs, summing to 1.8 min.", "VASP, vdW-DF3-opt2 relaxation in a fixed cell for the elastic constants, 9 runs (4 atoms, 405 k-points): from 34 s (2 steps) to 1.9 min (4 steps) on 16 vCPUs, summing to 10 min.", "Together these used 2.9 vCPU-hours."]}}